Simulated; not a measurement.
{"film": "amorphous TiSi₂O₆", "guest": "Ru", "method": "Plane-wave PAW DFT in our DFT code, at Γ, in fixed periodic cells with one added atom of the guest. Many starts were proposed by a learned potential, and r²SCAN found every structure here, with a cutoff of 330 eV, coarse grids and a held total spin. Energies are single points at those structures, with a free spin and the program's search for lower electronic states, in r²SCAN, r²SCAN+rVV10 and PBEsol at 570 eV, and in HSE06 and DD-PBE0 at 510 eV. (The cutoffs are smooth, and the program's warnings quote their upper ends, 10% higher.) Another method may prefer another site, spin or path than r²SCAN's. DD-PBE0 is PBE0 with 1/ε∞ of exact exchange, here 0.37. A full shell with a wide gap was tested for a magnetic state only in r²SCAN. There is no spin–orbit coupling, and no thermal or zero-point term. A cell's highest filled and lowest empty Kohn–Sham levels are given where they lie at the guest, shifted for its images, which can put them outside the gap.", "cells": "The film is modelled by 5 periodic cells, with no surface, which were chosen from 8 for a low energy and a wide gap. They were quenched from the melt, with springs to keep hot anions from pairing: 3 by the learned potential NEP89, under 1 GPa, at a median of about 10 K/ps and 2 by the learned potential PET-MAD-S 1.6 at a median of about 300 K/ps. The learned potential PET-MAD-S 1.6 then annealed each briefly and kept whichever of 210 or more local disturbances lowered it, and r²SCAN+rVV10 relaxed it to zero stress. This record uses 2 of them.", "check_against_measurements": "We found no measured energy of solution or charge level to check these against. Ten ions' bonds in silica, two silicate glasses and As₂Se₃ were a mean of 3.7% from those in X-ray absorption, and mostly too long, which missed our mark of 3%. The measured ions have compensating charges nearby, which these lack, and six are in a glass of another composition.", "known_errors": "Cells scatter by a median 0.14 eV, and in 10 trials another seed's first search moved the stablest energy by a mean of 0.15 eV (each about 6% of a typical one), and at worst by 0.65 eV. In cells four times as large, 9 energies at charge +1 moved by a mean of 0.02 eV (about 1%), 16 at +2 by 0.10 eV (2%), and 10 at higher charges by 0.25 eV (5%), and at worst by 0.53 eV. About a tenth of charged sites have a potential that is centred away from the guest, and can be further off. VASP's r²SCAN, at the same structures, differed from 21 energies of solution by a mean of 0.04 eV (1.5%). A search twice as hard found a site over 0.1 eV lower for 16 of 81 charges, and ended that much higher for 3. Real films have rarer and deeper sites, and other defects, than a few small cells do, and their density may differ.", "film_alone": {"atoms_in_a_cell": {"O": 72, "Si": 24, "Ti": 12}, "density_g_per_cm3": 2.47, "r²SCAN_permittivity_at_Γ_as_a_median_of_three_cells": {"static": 5.7, "optical": 2.7}, "gap_at_Γ_eV": {"r²SCAN": 3.78, "r²SCAN+rVV10": 3.78, "PBEsol": 3.38, "HSE06": 5.08, "DD-PBE0": 7.1}}, "definitions": "An energy of solution is that of moving one atom from its own crystal (hcp Ru, relaxed in each semilocal method on a dense mesh), or from the vacuum, to the lowest site found in a cell. Any electrons go to or from the middle of that method's gap. A real contact sets another Fermi level, and each eV higher adds the charge × 1 eV, so a negative energy needn't mean that the metal dissolves. A charge is the whole cell's, and needn't be the guest's oxidation state. Its images are corrected by Kumagai and Oba's scheme. Charges from −1 to +3 were tried. A learned potential relaxed over 100 starts in a cell, in its voids and its bonds, and at each charge r²SCAN relaxed the lowest few and some others. In cell 1 r²SCAN also started from low sites found there for Co, Ir and Ni. In cell 2 r²SCAN also started from low sites found there for Rh and Al. The guest replaces no atom, so a slow reaction with the film could end lower. A charge has values only if r²SCAN leaves no loose electron, hole or spin in the film in at least half of the cells, though the film's own bonds may take up or give a pair of electrons. A level under 0 or over the gap lies in a band. Two of the film's atoms count as bonded up to 0.33 Å over their covalent radii's sum, unless both are Si, Ge, B or P and they share two or more N, O or C neighbours. A bond is listed as broken or made only if their distance also changes by over 0.5 Å, and a metal's contacts with metals, Si or Ge aren't listed.", "stablest_charge_at_mid-gap": {"r²SCAN": "+2", "r²SCAN+rVV10": "+2", "PBEsol": "+2", "HSE06": "+2", "DD-PBE0": "+2"}, "its_mean_energy_of_solution_eV": {"from_its_crystal": {"r²SCAN": 2.11, "r²SCAN+rVV10": 2.12, "PBEsol": 2.72}, "from_the_free_atom": {"r²SCAN": -4.17, "r²SCAN+rVV10": -4.55, "PBEsol": -5.04, "HSE06": -3.7, "DD-PBE0": -3.71}}, "references'_moments_μB": {"the_free_atom": 4.0}, "mean_charge_levels_over_the_valence_edge_eV": {"r²SCAN": {"+3/+2": 0.82, "+2/+1": 2.27, "+1/0": 2.73, "0/−1": 3.49}, "r²SCAN+rVV10": {"+3/+2": 0.82, "+2/+1": 2.27, "+1/0": 2.75, "0/−1": 3.46}, "PBEsol": {"+3/+2": 0.63, "+2/0": 2.23, "0/−1": 3.07}, "HSE06": {"+3/+2": 1.59, "+2/+1": 2.92, "+1/0": 3.71, "0/−1": 4.39}, "DD-PBE0": {"+3/+2": 2.7, "+2/+1": 3.88, "+1/0": 5.17, "0/−1": 5.61}}, "methods_agree_on": {"the_stablest_charge": true, "the_sign_from_its_crystal": true, "the_sign_from_the_free_atom": true}, "by_charge": {"−1": {"mean_from_its_crystal_eV": {"r²SCAN": 4.92, "r²SCAN+rVV10": 4.93, "PBEsol": 5.19}, "mean_from_the_free_atom_eV": {"r²SCAN": -1.35, "r²SCAN+rVV10": -1.74, "PBEsol": -2.58, "HSE06": -0.29, "DD-PBE0": 0.3}, "r²SCAN_lowest_sites": {"cell 1": {"from_its_crystal_eV": 4.45, "charge_correction_in_that_eV": 0.26, "film's_bonds_changed": {"made": {"Ti–O": 1}}, "neighbours_Å": "O 1.93, O 1.98, O 2.17, Ti 2.48, Ti 2.49", "guest's_Bader_charge_e": 0.18, "cell's_moment_μB": 1.0, "guest's_Hirshfeld_moment_μB": 0.9, "highest_filled_level": {"over_the_film's_valence_edge_eV": 2.76, "share_on_the_guest": 0.49}, "lowest_empty_level": {"over_the_film's_valence_edge_eV": 4.16, "share_on_the_guest": 0.49}, "atoms_within_3.6_Å_of_the_guest_xyz": "O 1.60 -0.09 1.07; O -1.50 0.59 -1.15; O 1.05 -1.45 -1.22; Ti -2.21 0.97 0.57; Ti -0.07 1.99 -1.50; Ti 0.75 1.15 2.16; Ti 2.70 -0.71 -0.55; O -1.31 1.61 2.24; Ti -0.03 -2.29 -2.39; O -3.20 -0.51 0.93; O 1.00 1.45 -2.88; O 0.80 3.30 -0.57; O 3.18 1.03 -0.87; O -1.54 -2.76 -1.49"}, "cell 2": {"from_its_crystal_eV": 5.4, "charge_correction_in_that_eV": 0.26, "film's_bonds_changed": {"broken": {"Ti–O": 1}}, "neighbours_Å": "O 1.96, Ti 2.12, O 2.12", "guest's_Bader_charge_e": 0.24, "cell's_moment_μB": 1.0, "guest's_Hirshfeld_moment_μB": 1.07, "highest_filled_level": {"over_the_film's_valence_edge_eV": 3.27, "share_on_the_guest": 0.63}, "atoms_within_3.6_Å_of_the_guest_xyz": "O 0.46 -1.64 -0.96; Ti 0.04 1.83 -1.07; O -0.75 1.62 1.15; Ti 1.02 1.99 1.91; Si -2.17 1.18 1.83; O -1.75 2.19 -1.45; O -2.09 -0.33 2.40; O 1.32 2.93 -0.07; Si 0.96 -1.97 -2.43; O 0.78 1.87 -2.86; O 2.70 1.29 1.86; O -3.25 1.31 0.61"}}}, "0": {"mean_from_its_crystal_eV": {"r²SCAN": 3.33, "r²SCAN+rVV10": 3.36, "PBEsol": 3.81}, "mean_from_the_free_atom_eV": {"r²SCAN": -2.95, "r²SCAN+rVV10": -3.31, "PBEsol": -3.96, "HSE06": -2.14, "DD-PBE0": -1.76}, "r²SCAN_lowest_sites": {"cell 1": {"from_its_crystal_eV": 3.13, "film's_bonds_changed": "none", "neighbours_Å": "O 2.01, O 2.06, O 2.10, O 2.25, Ti 2.27, Ti 2.47", "guest's_Bader_charge_e": 0.63, "cell's_moment_μB": 0, "highest_filled_level": {"over_the_film's_valence_edge_eV": 2.18, "share_on_the_guest": 0.74}, "atoms_within_3.6_Å_of_the_guest_xyz": "O -0.07 -1.50 1.34; O 0.09 1.39 -1.52; O -2.09 0.02 0.22; O 1.95 -1.04 -0.42; Ti 0.36 -2.18 -0.50; Ti -1.77 1.20 -1.22; O -1.80 -2.39 -0.80; Si -2.80 -1.47 0.12; Si 0.45 -1.84 2.85; O 0.36 -2.54 -2.41; O -2.21 2.78 -0.40"}, "cell 2": {"from_its_crystal_eV": 3.53, "film's_bonds_changed": "none", "neighbours_Å": "O 2.04, O 2.10, O 2.38, Ti 2.53", "guest's_Bader_charge_e": 0.54, "cell's_moment_μB": 2.0, "guest's_Hirshfeld_moment_μB": 1.96, "highest_filled_level": {"over_the_film's_valence_edge_eV": 2.52, "share_on_the_guest": 0.75}, "atoms_within_3.6_Å_of_the_guest_xyz": "O -0.86 -0.55 1.77; O 0.72 0.37 -1.94; O 1.62 -1.71 0.31; Ti 1.52 -1.33 -1.52; Ti -1.96 -1.58 0.52; O -2.02 -1.76 -1.31; O 0.37 -2.56 -2.16; O 1.91 2.80 0.05; Si 0.43 1.58 -3.00; O 3.46 0.80 -0.37"}}}, "+1": {"mean_from_its_crystal_eV": {"r²SCAN": 2.48, "r²SCAN+rVV10": 2.5, "PBEsol": 3.34}, "mean_from_the_free_atom_eV": {"r²SCAN": -3.79, "r²SCAN+rVV10": -4.17, "PBEsol": -4.43, "HSE06": -3.31, "DD-PBE0": -3.38}, "r²SCAN_lowest_sites": {"cell 1": {"from_its_crystal_eV": 2.23, "charge_correction_in_that_eV": 0.28, "film's_bonds_changed": {"broken": {"Si–O": 1, "Ti–O": 2}, "made": {"Ti–O": 3}}, "neighbours_Å": "O 1.97, O 1.99, O 2.04, O 2.06, O 2.10, O 2.16, Ti 2.53", "guest's_Bader_charge_e": 1.38, "cell's_moment_μB": 1.0, "atoms_within_3.6_Å_of_the_guest_xyz": "O -1.94 -0.35 0.05; O 0.14 -0.77 1.83; O 0.15 -1.97 -0.52; O -0.12 0.61 -1.96; O -0.17 1.95 0.75; O 2.15 0.11 0.10; Ti 1.79 -1.74 0.39; Ti -0.20 2.39 -1.14; Ti -0.26 0.12 3.29; Ti -3.16 0.07 1.17; Si 0.64 2.71 1.94; O -1.98 2.55 -1.23; Ti -1.08 -2.91 -1.53; Si 3.34 0.78 -0.84"}, "cell 2": {"from_its_crystal_eV": 2.73, "charge_correction_in_that_eV": 0.29, "film's_bonds_changed": "none", "neighbours_Å": "O 2.18, O 2.29, O 2.29, O 2.58, Ti 2.59, O 2.66", "guest's_Bader_charge_e": 0.95, "cell's_moment_μB": 3.0, "guest's_Hirshfeld_moment_μB": 2.74, "highest_filled_level": {"over_the_film's_valence_edge_eV": 1.81, "share_on_the_guest": 0.81}, "lowest_empty_level": {"over_the_film's_valence_edge_eV": 3.12, "share_on_the_guest": 0.74}, "atoms_within_3.6_Å_of_the_guest_xyz": "O -2.04 0.00 -0.77; O -0.80 0.52 2.08; O 0.62 -1.01 -1.97; O 1.63 2.01 -0.01; Ti -2.30 0.69 0.96; O 0.96 -2.48 0.10; Si 1.30 -2.43 -1.49"}}}, "+2": {"mean_from_its_crystal_eV": {"r²SCAN": 2.11, "r²SCAN+rVV10": 2.12, "PBEsol": 2.72}, "mean_from_the_free_atom_eV": {"r²SCAN": -4.17, "r²SCAN+rVV10": -4.55, "PBEsol": -5.04, "HSE06": -3.7, "DD-PBE0": -3.71}, "r²SCAN_lowest_sites": {"cell 1": {"from_its_crystal_eV": 1.57, "charge_correction_in_that_eV": 0.9, "film's_bonds_changed": {"broken": {"Si–O": 1, "Ti–O": 2}, "made": {"Ti–O": 3}}, "neighbours_Å": "O 1.97, O 1.99, O 2.04, O 2.06, O 2.11, O 2.16", "guest's_Bader_charge_e": 1.39, "cell's_moment_μB": 0, "highest_filled_level": {"over_the_film's_valence_edge_eV": 0.81, "share_on_the_guest": 0.65}, "atoms_within_3.6_Å_of_the_guest_xyz": "O -1.94 -0.31 0.03; O 0.05 -0.73 1.85; O 0.13 -1.97 -0.53; O -0.08 0.61 -1.96; O -0.17 1.97 0.73; O 2.16 0.10 0.07; Ti 1.82 -1.77 0.27; Ti -0.20 2.39 -1.16; Ti -0.24 0.19 3.28; Ti -3.14 0.11 1.17; Si 0.66 2.76 1.89; O -1.98 2.55 -1.26; Ti -1.09 -2.90 -1.58; Si 3.34 0.77 -0.88"}, "cell 2": {"from_its_crystal_eV": 2.65, "charge_correction_in_that_eV": 0.94, "film's_bonds_changed": {"made": {"Ti–O": 2}}, "neighbours_Å": "O 1.96, O 2.00, O 2.09, O 2.14", "guest's_Bader_charge_e": 1.22, "cell's_moment_μB": 2.0, "guest's_Hirshfeld_moment_μB": 1.76, "highest_filled_level": {"over_the_film's_valence_edge_eV": 0.45, "share_on_the_guest": 0.83}, "lowest_empty_level": {"over_the_film's_valence_edge_eV": 1.78, "share_on_the_guest": 0.72}, "atoms_within_3.6_Å_of_the_guest_xyz": "O -1.35 -0.01 1.43; O 1.32 0.75 1.30; O -1.14 -1.13 -1.33; O 1.00 0.10 -1.89; Si 0.16 -1.30 -2.30; Ti -0.20 1.53 2.15; Si -2.98 -0.40 1.35; O 1.15 -2.50 -1.92; O -3.37 -0.27 -0.22; O -1.22 2.85 1.51; Si 2.60 0.32 -2.39"}}}, "+3": {"mean_from_its_crystal_eV": {"r²SCAN": 3.18, "r²SCAN+rVV10": 3.19, "PBEsol": 3.78}, "mean_from_the_free_atom_eV": {"r²SCAN": -3.1, "r²SCAN+rVV10": -3.48, "PBEsol": -3.98, "HSE06": -2.75, "DD-PBE0": -2.85}, "r²SCAN_lowest_sites": {"cell 1": {"from_its_crystal_eV": 2.67, "charge_correction_in_that_eV": 2.14, "film's_bonds_changed": {"broken": {"Si–O": 1, "Ti–O": 2}, "made": {"Ti–O": 3}}, "neighbours_Å": "O 1.91, O 1.96, O 2.04, O 2.05, O 2.10, O 2.13", "guest's_Bader_charge_e": 1.67, "cell's_moment_μB": 1.0, "guest's_Hirshfeld_moment_μB": 0.78, "highest_filled_level": {"over_the_film's_valence_edge_eV": -0.31, "share_on_the_guest": 0.61}, "lowest_empty_level": {"over_the_film's_valence_edge_eV": 0.6, "share_on_the_guest": 0.62}, "atoms_within_3.6_Å_of_the_guest_xyz": "O -1.90 -0.23 0.01; O 0.11 -0.75 1.81; O 0.12 -1.97 -0.53; O -0.06 0.82 -1.88; O 2.09 0.07 0.00; O -0.04 2.06 0.54; Ti 1.83 -1.82 0.24; Ti -0.24 2.71 -1.27; Ti -0.19 0.25 3.23; Ti -3.13 0.19 1.17; Si 0.67 2.85 1.79; Ti -1.08 -2.90 -1.61; Si 3.31 0.80 -0.90"}, "cell 2": {"from_its_crystal_eV": 3.68, "charge_correction_in_that_eV": 1.92, "film's_bonds_changed": {"made": {"Ti–O": 3}}, "neighbours_Å": "O 1.94, O 2.04, O 2.05, O 2.08, O 2.30", "guest's_Bader_charge_e": 1.49, "cell's_moment_μB": 1.0, "guest's_Hirshfeld_moment_μB": 0.81, "highest_filled_level": {"over_the_film's_valence_edge_eV": -0.35, "share_on_the_guest": 0.74}, "lowest_empty_level": {"over_the_film's_valence_edge_eV": 0.92, "share_on_the_guest": 0.71}, "atoms_within_3.6_Å_of_the_guest_xyz": "O 0.09 -1.06 1.63; O 0.08 -1.60 -1.27; O -1.80 -0.97 0.11; O 0.13 1.47 1.47; O 0.22 2.12 -0.87; Si -1.57 -1.36 1.70; Si -0.04 2.87 0.60; Ti 1.41 0.44 2.54; O 2.27 -0.38 -1.91; Si 1.52 -1.81 -2.05; Ti -1.77 -2.25 -1.55; O 2.82 -0.29 1.75; O -2.26 -0.24 2.62"}}}}, "doubts": ["The cells are too small for a higher charge, which may be stabler.", "Some of these results are doubtful; see the notes after them."], "notes_on_the_results": {"doubts": ["At charge 0 in cell 1, the program questions the state or energy in HSE06 (unconfirmed_nonmagnetic_state).", "At charge 0, the cells' sites rank quite differently in PBEsol than in r²SCAN, so the mean there is probably too high, and its levels unsure.", "At charge +1 in cell 1, in r²SCAN, r²SCAN+rVV10, PBEsol and HSE06, an electron lies in the film, away from the guest.", "At charge +1 in cell 1, in DD-PBE0, much of the spin lies in the film, away from the guest.", "At charge +1, the cells' sites rank quite differently in PBEsol than in r²SCAN, so the mean there is probably too high, and its levels unsure."]}, "run_times": ["the guest's starting places, by geometry alone, 2 runs: 11 s each on 4 vCPUs (Intel Xeon).", "relaxations with a learned potential, and not DFT, 20 runs (109 atoms): 7 to 29 s each on one shared H100.", "relaxations at each charge, in r²SCAN at the searches' cutoff, in our DFT code, 2 runs (109 atoms): 306 to 441 s each on one H100.", "relaxations at each charge, in r²SCAN at the searches' cutoff, in our DFT code, 11 runs (109 atoms): 576 to 2,181 s each on 4 vCPUs (AMD EPYC, AMD EPYC 9755).", "relaxations of the film with the guest taken out, in r²SCAN at the searches' cutoff, in our DFT code, 3 runs (108 atoms): 135 to 536 s each on 4 vCPUs (AMD EPYC, AMD EPYC 9755, Intel Xeon).", "single points in r²SCAN, with the search for lower states, in our DFT code, 2 runs (108 atoms): 89 to 503 s each on 8 vCPUs (AMD EPYC 9755).", "single points in r²SCAN, then r²SCAN+rVV10, then PBEsol, with the search for lower states, in our DFT code, 12 runs (108 to 109 atoms): 96 to 474 s each on 8 vCPUs (AMD EPYC, AMD EPYC 9755).", "single points in HSE06, then DD-PBE0, with the search for lower states, in our DFT code, 2 runs (108 atoms): 19 to 23 s each on one H200.", "single points in HSE06, then DD-PBE0, with the search for lower states, in our DFT code, 10 runs (109 atoms): 31 to 74 s each on one H100.", "the free atom in r²SCAN, in our DFT code (1 atoms): 29 s on 8 vCPUs (AMD EPYC).", "the free atom in r²SCAN+rVV10, in our DFT code (1 atoms): 34 s on 8 vCPUs (AMD EPYC).", "the free atom in PBEsol, in our DFT code (1 atoms): 9 s on 8 vCPUs (AMD EPYC).", "the free atom in HSE06, in our DFT code (1 atoms): 70 s on 8 vCPUs (AMD EPYC).", "the free atom in DD-PBE0, in our DFT code (1 atoms): 188 s on 8 vCPUs (Intel Xeon).", "the guest's own crystal, relaxed in r²SCAN, in our DFT code (2 atoms): 16 s on 8 vCPUs (AMD EPYC).", "the guest's own crystal, relaxed in r²SCAN+rVV10, in our DFT code (2 atoms): 17 s on 8 vCPUs (AMD EPYC).", "the guest's own crystal, relaxed in PBEsol, in our DFT code (2 atoms): 9 s on 8 vCPUs (AMD EPYC)."]}